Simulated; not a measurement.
{"formula": "CoPt2Zn", "space_group": "P4/mmm", "property": "relaxed structure and formation energy", "method": {"name": "r²SCAN", "program": "our DFT code", "known_error": "On magnetic metals in our tests, it missed measured formation enthalpies by 0.08 eV per atom and volumes by 2% on average. Its competing phases and elements may have used any of our builds. Put on one zero, their energies agreed within 0.13 meV per atom in nine of ten, but about one magnetic run in fifty ended in another state."}, "notes": ["A learned potential took the relaxation's first steps, and DFT finished it. No distortion of lower symmetry was looked for, except any that an order of spins or orbitals brings, so the crystal may be unstable against one.", "The values with spin–orbit coupling rest on a further run, with no atom moved and the spins started along c. All the others leave it out. In our tests on six compounds, our DFT code and VASP differed by 0.01 eV per atom on average in the coupling's effect on the formation energy.", "The hull is built from a list of measured and predicted phases of these elements, in the same method. Most of those were relaxed by a learned potential and then loosely by DFT, which in a few left the potential's cell as it was.", "In our tests the cohesive energies of 22 transition metals missed by 0.4 eV per atom on average, and a compound carries its elements' errors in proportion.", "The states at the Fermi level are averaged over about 0.1 eV.", "The formation energy is relative to ferromagnetic fcc Co (lower in r²SCAN than its usual form), fcc Pt and hcp Zn.", "Our list of phases has no other structure of this formula, so none was compared.", "r²SCAN puts the magnetic metals Cr, Fe and Co too low in energy beside many of their compounds, so one that has been made can seem unstable, most of all where that element is among its competing phases. In our tests, the formation energies of CoSb, Co₂P, Zr₂Co, HfCo₂, FeGe, FeSi and Cr₃Si lay about 0.1 to 0.2 eV per atom above measured ones, but those of Pt's alloys with Cr or Fe (CrPt₃, FePt, FePt₃ and Fe₃Pt) lay about as far below.", "r²SCAN can give a metal moments that are too large, or that the real one lacks, and can choose the wrong order."], "structure": {"cell": {"a": 2.777, "c": 7.171}, "sites": [["Co", "1a", 0, 0, 0], ["Pt", "2h", 0.5, 0.5, 0.2475], ["Zn", "1b", 0, 0, 0.5]], "relaxed_in": "r²SCAN", "before_relaxation": {"source": "a calculated one from the Alexandria database", "space_group": "P4/mmm", "cell": {"a": 2.786, "c": 7.269}, "sites": [["Co", "1a", 0, 0, 0], ["Pt", "2h", 0.5, 0.5, 0.2427], ["Zn", "1b", 0, 0, 0.5]]}}, "values": {"formation_energy_eV_per_atom": -0.374, "energy_above_hull_meV_per_atom": 11, "cohesive_energy_eV_per_atom": 4.76, "band_gap_eV": 0.0, "states_at_fermi_level_per_eV_per_atom": 0.34, "unenhanced_sommerfeld_coefficient_mJ_per_K2_per_mol_of_atoms": 0.8, "density_g_per_cm3": 15.45, "volume_Å3_per_atom": 13.82, "magnetic_order": "ferromagnetic", "kind_of_order_is_decided_in_this_method": true, "net_moment_μB_per_formula_unit": 2.49, "formation_energy_with_spin_orbit_eV_per_atom": -0.351, "band_gap_with_spin_orbit_eV": 0.0, "states_at_fermi_level_with_spin_orbit_per_eV_per_atom": 0.35, "dimensions_of_bonding": 3, "is_polar": false, "nearest_neighbours_Å": {"Co–Pt": 2.65, "Pt–Zn": 2.67}, "neighbours": {"Co": "8 Pt at 2.65 Å and 4 Co at 2.78 Å [cuboctahedron]", "Pt": "4 Co at 2.65 Å, 4 Zn at 2.67 Å and 4 Pt at 2.78 Å [cuboctahedron]", "Zn": "8 Pt at 2.67 Å and 4 Zn at 2.78 Å [cuboctahedron]"}, "shortest_distances_of_other_pairs_Å": {"Co–Zn": 3.59}, "lowest_mixture_of_other_formulas": [{"formula": "PtZn", "space_group": "P4/mmm", "share_of_atoms": 0.5, "formation_energy_eV_per_atom": -0.632, "structure_is_from": "the Materials Project"}, {"formula": "CoPt2", "space_group": "I4/mmm", "share_of_atoms": 0.3, "formation_energy_eV_per_atom": -0.152, "structure_is_from": "Alexandria"}, {"formula": "Co3Pt", "space_group": "P6_3/mmc", "share_of_atoms": 0.2, "formation_energy_eV_per_atom": -0.117, "structure_is_from": "the Materials Project"}], "energy_above_that_mixture_meV_per_atom": 11}, "notes_on_the_results": {"notes": ["The search for the ground state has two passes, and its times and messages cover both. That descent is used where it ends clearly lower. The competing phases had no such descent, so a magnetic one may have a lower state too, which would raise the crystal against it.", "The filling of the orbitals can lower the symmetry, and so split sites and k-points that would be equivalent. The space group, polarity and names of k-points here are those of the structure with any slight distortion averaged out."]}, "run_times": {"relaxation_and_ground_state": ["The learned potential PET-OMat, first guess at the structure, which DFT may not use (4 atoms): 9 s on 4 vCPUs (AMD EPYC).", "Our DFT code, r²SCAN single point, 20 runs (spin-polarised): from 8 s (4 atoms, 144 k-points) to 11 min (16 atoms, 1,156 k-points) on 4 vCPUs, summing to 28 min.", "Our DFT code, r²SCAN single point, 4 runs (spin-polarised): from 31 s (16 atoms, 250 k-points, light settings) to 67 s (16 atoms, 1,156 k-points) on 16 vCPUs (AMD EPYC), summing to 3.1 min.", "Our DFT code, r²SCAN relaxation (4 atoms, 726 k-points, spin-polarised, 5 steps): 23 s on 4 vCPUs (AMD EPYC).", "Our DFT code, r²SCAN relaxation (8 atoms, 384 k-points, spin-polarised, 8 steps): 16 s on 16 vCPUs (AMD EPYC).", "Our DFT code, r²SCAN single point, 4 runs (light settings): from 7 s (4 atoms, 768 k-points) to 23 s (8 atoms, 384 k-points, spin-polarised) on 4 vCPUs (AMD EPYC), summing to 56 s.", "Our DFT code, r²SCAN single point, 2 runs (16 atoms, spin-polarised, light settings): 21 s (256 k-points) and 22 s (192 k-points) on 16 vCPUs (AMD EPYC).", "Our DFT code, r²SCAN relaxation, 8 runs (spin-polarised): from 52 s (8 atoms, 392 k-points, 5 steps) to 5.9 min (16 atoms, 1,156 k-points, 5 steps) on 16 vCPUs, summing to 19 min.", "Our DFT code, r²SCAN relaxation, 3 runs (spin-polarised): from 4.2 min (4 atoms, 4,624 k-points, 4 steps) to 15 min (4 atoms, 3,888 k-points, 7 steps) on 4 vCPUs (Intel Xeon), summing to 28 min.", "Our DFT code, r²SCAN search for the lowest filling of the orbitals, 11 runs (spin-polarised): from 14 s (4 atoms, 768 k-points, light settings) to 2.6 min (8 atoms, 2,312 k-points) on 4 vCPUs (Intel Xeon), summing to 9.4 min.", "Our DFT code, r²SCAN search for the lowest filling of the orbitals (16 atoms, 1,156 k-points, spin-polarised): 4.4 min on 16 vCPUs (Intel Xeon).", "Our DFT code, r²SCAN relaxation, 6 runs (spin-polarised): from 52 s (4 atoms, 726 k-points, 6 steps) to 4.2 min (4 atoms, 4,624 k-points, 5 steps) on 4 vCPUs (Intel Xeon), summing to 14 min.", "Our DFT code, r²SCAN relaxation (16 atoms, 1,156 k-points, spin-polarised, 5 steps): 2.6 min on 16 vCPUs (Intel Xeon).", "Our DFT code, r²SCAN single point, 7 runs: from 7 s (4 atoms, 768 k-points, light settings) to 3.2 min (16 atoms, 192 k-points, spin-polarised, light settings) on 4 vCPUs (Intel Xeon), summing to 8.6 min.", "Our DFT code, r²SCAN single point with band energies (4 atoms, 4,624 k-points, bands at 355 k-points, spin-polarised): 2.1 min on 4 vCPUs (Intel Xeon).", "Our DFT code, r²SCAN search for the lowest filling of the orbitals with band energies (4 atoms, 4,624 k-points, bands at 355 k-points, spin-polarised): 72 s on 4 vCPUs (Intel Xeon).", "Our DFT code, r²SCAN single point with density of states (4 atoms, 3,200 k-points, spin-polarised): 91 s on 4 vCPUs (Intel Xeon).", "Our DFT code, r²SCAN search for the lowest filling of the orbitals with density of states (4 atoms, 3,200 k-points, spin-polarised): 78 s on 4 vCPUs (Intel Xeon).", "Our DFT code, r²SCAN+SOC single point with density of states (4 atoms, 3,200 k-points): 6.1 min on 4 vCPUs (Intel Xeon).", "Our DFT code, r²SCAN+SOC search for the lowest filling of the orbitals with density of states (4 atoms, 3,200 k-points): 4.4 min on 4 vCPUs (Intel Xeon).", "Together these used 15 vCPU-hours."]}}